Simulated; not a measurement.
{"formula": "SnO", "space_group": "P4/nmm", "property": "a dopant's or impurity's charge states, levels and formation energy", "of": {"defect": "Ge on Sn's site"}, "series": ["Guests on Sn's site in SnO (P4/nmm)", "Ge on Sn's site in different crystals"], "results": {"r²SCAN+rVV10": {"method": {"name": "r²SCAN+rVV10 supercell at one k-point, searched from several starting structures in PBEsol, corrected for its size, and set against HSE06's band edges, with the energies of the states that are stable or nearly so from a larger supercell of 100 atoms at four k-points", "program": "VASP 6.6.1 for the supercells and the alignment of the band edges, and our DFT code for the host's permittivities, gap in HSE06 and competing phases, with our own scripts for the search, the relaxations and the size correction", "known_error": "As it's run here, against 16 measured levels of s and p elements on a site (12 in Si or Ge), this method was 0.09 eV off on average, or 7% of the gap (34% at worst), where guessing mid-gap is 31% off. That passed our mark. It gave no value for 2 more. For impurities of all sorts it missed our pass mark in Ge, since it lacked over a fifth of the levels and it often mistook the change from one guest to another: 29 levels were 24% of the gap off on average, and mostly too high. The tests of the method as it's run here weren't blind: the calculation, and our rules for which values count, were refined after results on those cases had been seen, though nothing was fitted to them. Formation energies were checked only for 8 interstitial 3d metals in Si, and were 0.43 eV (16%) from measured ones on average, and mostly too low.", "formation_energies": "They are VASP's, all raised by 0.05 eV, which is our DFT code's difference from it on single points at a charge of 0, each with its own elements. That is because VASP's PAW files here are lighter."}, "values": {"host_band_gap_in_HSE06_eV": 0.27, "stable_charges": [0], "transition_levels": [], "formation_energy_with_fermi_level_at_valence_band_top_eV": {"0": 0.66}, "formation_energy_with_fermi_level_in_mid_gap_eV": 0.66, "growth_for_these_energies": {"favours_the_defect": "most", "chemical_potentials_from_elements_at_0_K_eV": {"Ge": 0.0, "Sn": 0.0}, "in_equilibrium_with": ["the phases into which the crystal would decompose, in its place", "elemental Ge", "elemental Sn"]}}, "bader_charges": {"method": "Bader's partition of r²SCAN+rVV10's density in our DFT code, on VASP's structures and spins, in units of e. They are usually much smaller than formal charges.", "by_the_cell's_charge": {"0": {"guest": 1.26, "atom_that_it_replaces": 1.33, "nearest_neighbours": [{"element": "O", "count": 4, "mean_charge": -1.32, "in_the_perfect_crystal": -1.33}]}}}, "second_code": {"method": "Our DFT code repeated the stable states in r²SCAN+rVV10 as single points on VASP's structures and spins, with its own PAW files and its own energies of the elements. It then searched each for a lower electronic state, with the spin free and the atoms held. The structures, the band edges, any change in a larger supercell and any hydrogen-like estimate are taken from the first calculation, so those aren't checked.", "formation_energy_from_the_elements_in_mid_gap": {"VASP_eV": 0.62, "dft_eV": 0.66, "difference_as_percent": 7.3}, "search_by_charge": {"0": "It found no state more than 0.05 eV lower."}}}, "HSE06": {"method": {"name": "HSE06 supercell at one k-point, with the atoms relaxed from where r²SCAN+rVV10 left them after a search in PBEsol, and corrected for its size, with r²SCAN+rVV10's changes of energy in a larger supercell of 100 atoms at four k-points", "program": "Our DFT code, after the semilocal runs in VASP 6.6.1, with our own scripts for the search, the relaxations and the size correction", "known_error": "As it's run here, against 18 measured levels of s and p elements on a site (13 in Si or Ge), this method was 0.08 eV off on average, or 9% of the gap (36% at worst), and mostly too high, where guessing mid-gap is 32% off. That passed our mark. For impurities of all sorts it missed our pass mark in Ge, since it lacked over a fifth of the levels and it often mistook the change from one guest to another: 30 levels were 24% of the gap off on average, and mostly too high. The tests of the method as it's run here weren't blind: the calculation, and our rules for which values count, were refined after results on those cases had been seen, though nothing was fitted to them."}, "values": {"host_band_gap_eV": 0.33, "stable_charges": [0], "transition_levels": []}}, "DD-RSH-CAM": {"method": {"name": "DD-RSH-CAM supercell at one k-point, with the atoms relaxed from where r²SCAN+rVV10 left them after a search in PBEsol, and corrected for its size, with r²SCAN+rVV10's changes of energy in a larger supercell of 100 atoms at four k-points", "program": "Our DFT code, after the semilocal runs in VASP 6.6.1, with our own scripts for the search, the relaxations and the size correction", "known_error": "As it's run here, against 16 measured levels of s and p elements on a site (13 in Si or Ge), this method was 0.10 eV off on average, or 10% of the gap (42% at worst), and mostly too high, where guessing mid-gap is 31% off. That passed our mark. It gave no value for 2 more. For impurities of all sorts it missed our pass mark in Ge, since it lacked over a fifth of the levels and it often mistook the change from one guest to another: 30 levels were 23% of the gap off on average, and mostly too high. The tests of the method as it's run here weren't blind: the calculation, and our rules for which values count, were refined after results on those cases had been seen, though nothing was fitted to them."}, "values": {"host_band_gap_eV": 0.56, "stable_charges": [0], "transition_levels": []}}}, "agreement": "The functionals r²SCAN+rVV10, HSE06 and DD-RSH-CAM agree that this defect stays neutral, with no donor or acceptor level. These results aren't independent: the hybrids start from r²SCAN+rVV10's structures and spins, or from each other's, and try no other charge, and r²SCAN+rVV10 takes HSE06's band edges.", "formation_energy_from_the_elements_in_mid_gap": {"about": "The guest comes from its element at 0 K, and any atom that it replaces returns to its own, so no compound limits their chemical potentials. The Fermi level is in the middle of HSE06's gap, and each method has its own lowest charge there. The elements have r²SCAN's structures and magnetic orders in each method, but for weak moments and moves worth under 0.05 eV, and any change that r²SCAN found in a larger supercell is added in each. Unless it's noted otherwise, the r²SCAN and rev-vdW-DF2 values are VASP's, shifted by our DFT code's difference from it on single points in r²SCAN. The HSE06 value comes from the same code and supercells as its levels, with no dispersion forces. The rev-vdW-DF2 value comes from single points in VASP on r²SCAN's structures and spins, at each charge within 0.5 eV of the lowest in r²SCAN. HSE06's and rev-vdW-DF2's formation energies haven't been checked against measurements.", "r²SCAN+rVV10": {"program": "VASP, shifted towards our DFT code", "charge": 0, "energy_eV": 0.66}, "HSE06": {"program": "our DFT code", "charge": 0, "energy_eV": 0.47, "by_charge_with_fermi_level_at_valence_band_top_eV": {"0": 0.47}}, "rev-vdW-DF2": {"program": "VASP, shifted towards our DFT code", "charge": 0, "energy_eV": 0.4}, "agreement": {"on_the_sign": "they agree", "spread_eV": 0.26, "spread_as_percent_of_the_mean_size": 51}}, "explaining_quantities": {"about": "These are for the first supercell, and the charges that came out stable, except those whose energy is only an estimate. Each functional relaxes from the last one's structure, and stops once it's predicted to gain under 8 meV more (16 in r²SCAN, after its first step), so distances may be a few hundredths of an Å off its own minimum, or still the last one's. One k-point can split bonds that should be equal, by as much as 6% for a soft centre in a narrow gap, and so a splitting of that size doesn't show a real distortion. A guest's move off its site may be false too. Orbitals are Kohn–Sham ones at the supercell's one k-point, which misses the band edges, and count from that functional's own valence-band top with no correction for the cell's charge, so they aren't transition levels. The nearest atoms needn't all be bonded.", "host_band_edges_on_r²SCAN+rVV10's_structure_with_the_mean_potentials_aligned": {"r²SCAN+rVV10": {"valence_band_top_eV": 0.0, "conduction_band_bottom_eV": 0.03}, "HSE06": {"valence_band_top_eV": -0.16, "conduction_band_bottom_eV": 0.11}}, "host_static_permittivity_in_r²SCAN_principal_values": [12.6, 22.2, 22.2], "r²SCAN+rVV10": {"moments_and_shares": "within VASP's atomic spheres", "nearest_atoms_of_the_replaced_atom_Å": {"O": [2.22, 2.22, 2.22, 2.22]}, "by_charge": {"0": {"no_atom_moved_in_this_functional": true, "nearest_atoms_Å": {"O": [2.08, 2.08, 2.09, 2.1]}, "guest_off_its_site_Å": 0.16, "largest_move_of_a_host_atom_Å": 0.06, "the_cell's_moment_μB": 0, "highest_filled_orbital": {"eV": -0.26, "percent_on_the_guest": 2}, "lowest_empty_orbital": {"eV": 1.11, "percent_on_the_guest": 2}}}}, "HSE06": {"moments_and_shares": "Hirshfeld's and Voronoi's, in our DFT code", "nearest_atoms_of_the_replaced_atom_Å": {"O": [2.21, 2.21, 2.21, 2.21]}, "by_charge": {"0": {"no_atom_moved_in_this_functional": true, "nearest_atoms_Å": {"O": [2.07, 2.07, 2.08, 2.09]}, "guest_off_its_site_Å": 0.16, "largest_move_of_a_host_atom_Å": 0.06, "the_cell's_moment_μB": 0, "highest_filled_orbital": {"eV": -0.31, "percent_on_the_guest": 2}, "lowest_empty_orbital": {"eV": 1.49, "percent_on_the_guest": 2}}}}, "DD-RSH-CAM": {"moments_and_shares": "Hirshfeld's and Voronoi's, in our DFT code", "nearest_atoms_of_the_replaced_atom_Å": {"O": [2.2, 2.2, 2.2, 2.2]}, "by_charge": {"0": {"no_atom_moved_in_this_functional": true, "nearest_atoms_Å": {"O": [2.06, 2.06, 2.07, 2.08]}, "guest_off_its_site_Å": 0.16, "largest_move_of_a_host_atom_Å": 0.06, "the_cell's_moment_μB": 0, "highest_filled_orbital": {"eV": -0.31, "percent_on_the_guest": 2}, "lowest_empty_orbital": {"eV": 1.74, "percent_on_the_guest": 2}}}}}, "structure": {"host": {"relaxed_in": "r²SCAN+rVV10", "relaxed_by": "our DFT code", "origin_choice": 2, "cell": {"a": 3.795, "c": 4.767}, "sites": [["Sn", "2c", 0.25, 0.25, 0.2403], ["O", "2a", 0.75, 0.25, 0]], "starting_structure": "a measured one from the Crystallography Open Database"}, "defect_in_r²SCAN+rVV10": {"supercell_vectors_Å": [[7.589, -3.795, 4.767], [3.795, 7.589, -4.767], [-3.795, 7.589, 4.767]], "the_16_nearest_atoms_from_the_guest_by_charge_Å": {"0": [["O", 0.0, 1.84, -0.97], ["O", 1.84, -0.01, -0.97], ["O", -0.01, -1.85, -0.97], ["O", -1.86, 0.0, -0.97], ["Sn", 1.88, 1.88, -2.14], ["Sn", 1.88, -1.89, -2.14], ["Sn", -1.89, 1.88, -2.14], ["Sn", -1.89, -1.89, -2.15], ["Sn", 1.88, 1.88, 2.61], ["Sn", 1.88, -1.91, 2.62], ["Sn", -1.91, -1.9, 2.62], ["Sn", -1.91, 1.89, 2.63], ["Sn", 0.0, 3.77, 0.17], ["Sn", -0.01, -3.77, 0.17], ["Sn", 3.78, 0.0, 0.17], ["Sn", -3.78, 0.0, 0.16]]}}}, "notes": {"on all the methods": ["Charges from +2 to −2 were calculated, in a supercell of 48 atoms whose images lie 9.7 Å apart. There, at one mean-value k-point, away from Γ, VASP relaxed 16 defect structures with PBEsol, and then, with r²SCAN+rVV10, the best at each charge that the defect held. A relaxation stops, often at its first step in the second functional, once it is predicted to gain under 4 meV more in the first or 8 meV in the second (16 after its first step), and that gain is counted. One that runs out of steps may have up to 50 meV left. The size correction (after Kumagai and Oba) uses a static permittivity of 13 to 22 by axis. That permittivity may not be converged. Of the structures in PBEsol, 4 began from random distortions, at a charge of 0. Where PBEsol left other forms near the best there, the lowest few were relaxed in r²SCAN+rVV10 too. That stage found no clearly lower state that is counted.", "An electron that might trap itself beside it wasn't sought.", "Only the nearest neighbours are listed, so longer bonds may be left out.", "Every value leaves out spin–orbit coupling.", "The host was relaxed with its symmetry kept. On a coarser k-mesh that both codes took, VASP's gap with the supercell's PAW files differs from our DFT code's in HSE06 by +0.017 eV (+6.2%), and in DD-RSH-CAM by +0.030 eV (+8.4%).", "DD-RSH-CAM's share of exact exchange comes from the electronic permittivity in r²SCAN, and wasn't made self-consistent. Fitted to the screening in the random-phase approximation on r²SCAN's bands, its inverse range is 1.30 Å⁻¹.", "The search can still miss a lower structure. In 91 settled defects of a random sample, twelve further random starting structures at each charge that they held lowered the least energy at some Fermi level by over 0.1 eV in 11, in r²SCAN's first supercell. The median of those falls was 0.4 eV (17% of the gap), and the largest 1.9 eV. Counting unstable charges too, 27 of 424 states fell by over 0.1 eV. This record's values include no such further random structures.", "To scale any error here, 0.1 eV is 37% of this crystal's gap in HSE06. The tests and other runs of ours that the methods' notes cite mostly used earlier builds of the programs."], "on r²SCAN+rVV10": ["Aligned by the mean electrostatic potential, HSE06's valence-band top lies 0.16 eV below r²SCAN+rVV10's, and its conduction-band bottom 0.08 eV above r²SCAN+rVV10's, whose gap is 0.03 eV with the supercell's settings. Since its bands meet or nearly do, r²SCAN+rVV10's edges needn't be the same states as HSE06's, so whatever rests on them is rough. Unless it is said below, a deep level stays put while those edges move, so its depth changes by that edge's shift.", "With r²SCAN+rVV10, VASP also relaxed the states that are stable or nearly so in a larger supercell, of 100 atoms whose images lie 12.3 Å apart, and corrected them likewise. That changed their energies by 0.00 eV at 0. In that cell they and the perfect crystal were last relaxed with four k-points in place of one, which by itself changed their energies by up to 0.01 eV. The results include those changes, while the structures are the first cell's. Any other charge takes the change of the nearest one that was repeated. Counting from the valence-band top, the first cell alone gave no level in the gap.", "The defect is neutral at every Fermi level, with no level in the gap.", "At a charge of 0, it has 4 O at 2.09 Å, where Sn had 4 O at 2.22 Å.", "These energies put the crystal 40 meV per atom above its competing phases of other formulas, so it is taken as level with them, which narrows the chemical potentials' range or fixes them.", "O₂ is taken as no richer than at 1000 K and 1 bar, and all else is at 0 K.", "The chemical potentials rest on energies at 0 K in r²SCAN+rVV10, by our DFT code, of the elements, the host and any competing phases, each relaxed within its symmetry and searched for lower magnetic states in small cells. Those phases were picked from lists of known and predicted crystals by earlier calculations and learned potentials' estimates, so one may have been missed. Unmeasured cells that seem to be only the host with a little of the guest weren't counted."], "on HSE06": ["Our DFT code then relaxed the perfect cell and one of the defect's structures in HSE06, on the same lattice but without dispersion forces. The perfect cell's atoms moved by up to 0.02 Å, which gained 0.05 eV, and the defect's structures were given the same moves beforehand. The valence-band top and the gap of 0.33 eV are HSE06's by our DFT code for the crystal's own cell, whose atoms were relaxed likewise, but on a k-mesh and with its symmetry kept. That widened the gap by 0.06 eV.", "At each structure's end our DFT code searched for a lower electronic state, with the net spin free. The atoms were held in that search, so it can miss a state that is lower only once they have moved. For the states that count it found none more than 0.03 eV lower.", "With r²SCAN+rVV10, VASP also relaxed the states that are stable or nearly so in a larger supercell, of 100 atoms whose images lie 12.3 Å apart, and corrected them likewise. That changed their energies by 0.00 eV at 0. In that cell they and the perfect crystal were last relaxed with four k-points in place of one, which by itself changed their energies by up to 0.01 eV. HSE06 wasn't run in that cell, and its energies at those charges are given the same changes. Any other charge takes the change of the nearest one that was repeated.", "The defect is neutral at every Fermi level, with no level found in the gap. No positive state was found to be stable in the gap. No negative state was found to be stable in the gap.", "Counting from the valence-band top, the study from r²SCAN+rVV10's energies, in HSE06's gap of 0.27 eV on r²SCAN's structure, has no level in the gap.", "At a charge of 0, it has 4 O at 2.08 Å, where Sn had 4 O at 2.21 Å.", "The defect's own relaxation in HSE06 gained 0.00 eV at 0."], "on DD-RSH-CAM": ["Our DFT code then relaxed the perfect cell and one of the defect's structures in DD-RSH-CAM, on the same lattice but without dispersion forces. The perfect cell's atoms moved by up to 0.03 Å, which gained 0.26 eV, and the defect's structures were given the same moves beforehand. The valence-band top and the gap of 0.56 eV are DD-RSH-CAM's by our DFT code for the crystal's own cell, whose atoms were relaxed likewise, but on a k-mesh and with its symmetry kept. That widened the gap by 0.20 eV. DD-RSH-CAM's share of exact exchange falls from 100% at short range to 13% at long range, which is the inverse of the crystal's electronic permittivity, and is half way between at 0.4 Å.", "At each structure's end our DFT code searched for a lower electronic state, with the net spin free. The atoms were held in that search, so it can miss a state that is lower only once they have moved. For the states that count it found none more than 0.03 eV lower.", "With r²SCAN+rVV10, VASP also relaxed the states that are stable or nearly so in a larger supercell, of 100 atoms whose images lie 12.3 Å apart, and corrected them likewise. That changed their energies by 0.00 eV at 0. In that cell they and the perfect crystal were last relaxed with four k-points in place of one, which by itself changed their energies by up to 0.01 eV. DD-RSH-CAM wasn't run in that cell, and its energies at those charges are given the same changes. Any other charge takes the change of the nearest one that was repeated.", "The defect is neutral at every Fermi level, with no level found in the gap. No positive state was found to be stable in the gap. No negative state was found to be stable in the gap.", "Counting from the valence-band top, the study from r²SCAN+rVV10's energies, in HSE06's gap of 0.3 eV, has no level in the gap.", "At a charge of 0, it has 4 O at 2.07 Å, where Sn had 4 O at 2.20 Å.", "The defect's own relaxation in DD-RSH-CAM gained 0.00 eV at 0.", "In our tests on oxides of Zn, Cd or main-group metals, DD-RSH-CAM's gap was usually wider than the measured one, in nine of them by 0.7 eV on average. So this gap may be too wide, and levels may lie nearer one edge or both than is given."]}, "run_times": ["HSE06 single point, with a search for lower states, in our DFT code (48 atoms): 163 s on 8 vCPUs (AMD EPYC).", "HSE06 relaxation, with a search for lower states, in our DFT code, 2 runs (48 atoms): 127 to 267 s each on 8 vCPUs (AMD EPYC, Intel Xeon).", "HSE06 band edges of the host in our DFT code (4 atoms): 5 s on 16 vCPUs (AMD EPYC).", "HSE06 relaxation of the host's own cell in our DFT code (4 atoms): 30 s on 8 vCPUs (Intel Xeon).", "HSE06 band edges of the host in our DFT code (4 atoms): 15 s on 8 vCPUs (AMD EPYC).", "DD-RSH-CAM single point, with a search for lower states, in our DFT code (48 atoms): 249 s on 8 vCPUs (AMD EPYC).", "DD-RSH-CAM relaxation, with a search for lower states, in our DFT code, 2 runs (48 atoms): 233 to 240 s each on 8 vCPUs (AMD EPYC).", "DD-RSH-CAM band edges of the host in our DFT code (4 atoms): 12 s on 16 vCPUs (AMD EPYC).", "DD-RSH-CAM relaxation of the host's own cell in our DFT code (4 atoms): 20 s on 8 vCPUs (AMD EPYC).", "DD-RSH-CAM band edges of the host in our DFT code (4 atoms): 45 s on 8 vCPUs (Intel Xeon).", "HSE06 single point of a reference in our DFT code, 2 runs (2 atoms): 20 to 22 s each on 8 vCPUs (AMD EPYC).", "r²SCAN+rVV10 single point, with a search for lower states, in our DFT code, 2 runs (48 atoms): 29 to 52 s each on 8 vCPUs (AMD EPYC, Intel Xeon).", "r²SCAN+rVV10 single point of a reference in our DFT code, 2 runs (2 atoms): 4 s each on 8 vCPUs (Intel Xeon)."]}